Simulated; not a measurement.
{"formula": "Er2Ti2O7", "space_group": "Fd-3m", "property": "Bader charges", "method": {"name": "r²SCAN, with Bader's analysis of the density", "program": "our DFT code", "known_error": "In our tests on ten compounds of lanthanides with 4f in the core, our DFT code's charge on the lanthanide was 0.03 to 0.08 e higher than VASP's, and no other element's differed by more."}, "notes": ["Sites are numbered by element in the order of the structure's list, and are given only where an element's atoms differ by 0.05 e or more.", "A Bader charge is not an oxidation state: in a salt it's usually smaller, and in an alloy it also counts how the atoms share the space.", "Our own script averages the atoms' charges, and gives any maximum of the density on a bond between two like atoms of a non-metal or metalloid to those atoms.", "The remaining notes are on the crystal's structure and ground state.", "Er is calculated as trivalent, with its 4f electrons held in the core, so their moment and levels are left out. Its PAW file is pslibrary's, regenerated with an added f projector that was set by agreement with VASP.", "The gap in r²SCAN is usually too narrow, but the 4f levels that are left out, above all Pr's and Tb's, can really lie inside a wide gap, and make the real one narrower still."], "caution": "The crystal's structure or ground state is in some doubt; see the notes after the results.", "structure": {"origin_choice": 2, "cell": {"a": 10.027}, "sites": [["Er", "16c", 0, 0, 0], ["Ti", "16d", 0.5, 0.5, 0.5], ["O", "8a", 0.125, 0.125, 0.125], ["O", "48f", 0.4185, 0.125, 0.125]], "relaxed_in": "r²SCAN", "starting_structure": "a calculated one from the Materials Project"}, "values": {"mean_charges_e": {"Er": 2.24, "Ti": 2.39, "O": -1.32}, "charges_of_unlike_sites_e": {"O1": -1.43, "O2": -1.3}, "mean_basin_volumes_Å3": {"Er": 12.4, "Ti": 6.8, "O": 12.5}}, "ground_state": {"method": "r²SCAN", "program": "our DFT code", "energy_above_hull_meV_per_atom": 0, "magnetic_order_without_4f_moments": "none"}, "notes_on_the_results": {"notes": ["The remaining notes are on the crystal's structure and ground state.", "Learned potentials relaxed some other structures of this formula and put them higher, and DFT didn't calculate them, so one may still be lower."]}, "run_times": {"this_property": ["Our DFT code, r²SCAN single point with Bader charges (22 atoms, 6×6×6 k-mesh): 27 s on 4 vCPUs (AMD EPYC)."]}}